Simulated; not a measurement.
{"formula": "La6Zn5Al", "space_group": "Cmmm", "property": "Bader charges", "method": {"name": "r²SCAN, with Bader's analysis of the density", "program": "our DFT code", "known_error": "In our tests on over 100 crystals, our DFT code's and VASP's mean charges of an element differed by 0.01 e in the median, and by about 0.3 e at most, in perchlorates, where our DFT code's match a calculation with all the electrons."}, "notes": ["Sites are numbered by element in the order of the structure's list, and are given only where an element's atoms differ by 0.05 e or more.", "A Bader charge is not an oxidation state: in a salt it's usually smaller, and in an alloy it also counts how the atoms share the space.", "Our own script averages the atoms' charges, and gives any maximum of the density on a bond between two like atoms of a non-metal or metalloid to those atoms.", "Electrons between the atoms, as in an electride, count as an atom's unless the density has a maximum there."], "values": {"mean_charges_e": {"La": 1.1, "Zn": -1.08, "Al": -1.23}, "charges_of_unlike_sites_e": {"Zn1": -1.02, "Zn2": -1.11, "Zn3": -1.07}, "mean_basin_volumes_Å3": {"La": 25.8, "Zn": 27.1, "Al": 30.1}}, "structure": {"cell": {"a": 5.316, "b": 15.953, "c": 7.553}, "sites": [["La", "4k", 0, 0, 0.249], ["La", "8n", 0, 0.3324, 0.252], ["Zn", "2b", 0.5, 0, 0], ["Zn", "4i", 0, 0.1661, 0], ["Zn", "4j", 0, 0.164, 0.5], ["Al", "2c", 0.5, 0, 0.5]], "relaxed_in": "r²SCAN", "starting_structure": "a calculated one from the Alexandria database"}, "ground_state": {"method": "r²SCAN", "program": "our DFT code", "energy_above_hull_meV_per_atom": 16, "magnetic_order": "none"}, "run_times": {"this_property": ["Our DFT code, r²SCAN single point with Bader charges (12 atoms, 320 k-points): 16 s on 16 vCPUs (AMD EPYC)."]}}